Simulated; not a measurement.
{"formula": "C10H8Cl2CoN2", "space_group": "P-1", "property": "Bader charges", "method": {"name": "r²SCAN+rVV10, with Bader's analysis of the density", "program": "our DFT code", "known_error": "In our tests on over 100 crystals, our DFT code's and VASP's mean charges of an element differed by 0.01 e in the median, and by about 0.3 e at most, in perchlorates, where our DFT code's match a calculation with all the electrons."}, "notes": ["Sites are numbered by element in the order of the structure's list, and are given only where an element's atoms differ by 0.05 e or more.", "A Bader charge is not an oxidation state: in a salt it's usually smaller, and in an alloy it also counts how the atoms share the space.", "Our own script averages the atoms' charges, and gives any maximum of the density on a bond between two like atoms of a non-metal or metalloid to those atoms.", "The remaining notes are on the crystal's structure and ground state.", "Without a U, the gap in r²SCAN+rVV10 of a compound with moments on an open d shell can be several times too narrow.", "r²SCAN+rVV10 can choose the wrong magnetic order, or give one to a crystal that really has none."], "caution": "The crystal's structure or ground state is in some doubt; see the notes after the results.", "structure": {"cell": {"a": 8.054, "b": 8.183, "c": 8.552, "alpha": 108.76, "beta": 107.41, "gamma": 91.36}, "sites": [["N", "2i", 0.1701, 0.4383, 0.1877], ["N", "2i", 0.2462, 0.2851, 0.9057], ["H", "2i", 0.1029, 0.4128, 0.3927], ["H", "2i", 0.1192, 0.7331, 0.5426], ["H", "2i", 0.1899, 0.9347, 0.3961], ["H", "2i", 0.2557, 0.812, 0.1223], ["H", "2i", 0.2834, 0.0555, 0.7379], ["H", "2i", 0.3254, 0.6897, 0.9001], ["H", "2i", 0.3854, 0.1978, 0.5577], ["H", "2i", 0.409, 0.5233, 0.6464], ["Co", "2i", 0.1719, 0.1757, 0.0639], ["C", "2i", 0.1361, 0.5061, 0.3376], ["C", "2i", 0.1437, 0.6836, 0.419], ["C", "2i", 0.1848, 0.7951, 0.3392], ["C", "2i", 0.2131, 0.5464, 0.1115], ["C", "2i", 0.2196, 0.726, 0.1834], ["C", "2i", 0.2574, 0.4601, 0.9529], ["C", "2i", 0.291, 0.195, 0.7669], ["C", "2i", 0.3142, 0.5491, 0.8602], ["C", "2i", 0.3481, 0.2745, 0.6682], ["C", "2i", 0.3602, 0.4547, 0.7165], ["Cl", "2i", 0.0532, 0.9026, 0.8323], ["Cl", "2i", 0.4305, 0.1426, 0.2423]], "relaxed_in": "r²SCAN+rVV10", "starting_structure": "a measured one from the Crystallography Open Database"}, "values": {"mean_charges_e": {"N": -1.33, "H": 0.1, "Co": 1.24, "C": 0.2, "Cl": -0.68}, "charges_of_unlike_sites_e": {"C1": 0.53, "C2": -0.02, "C3": -0.01, "C4": 0.51, "C5": -0.02, "C6": 0.52, "C7": 0.52, "C8": -0.01, "C9": -0.03, "C10": -0.03}, "mean_basin_volumes_Å3": {"N": 12.5, "H": 6.0, "Co": 11.1, "C": 10.2, "Cl": 32.0}}, "ground_state": {"method": "r²SCAN+rVV10", "program": "our DFT code", "energy_above_hull_meV_per_atom": 216, "magnetic_order": "ferromagnetic", "kind_of_order_is_decided_in_this_method": false}, "notes_on_the_results": {"notes": ["The remaining notes are on the crystal's structure and ground state.", "The magnetic order is undecided, since the lowest states are too close to rank with confidence.", "The gap depends on the order: in r²SCAN+rVV10 and on the same k-points, another state, with opposed spins and no net moment, has a gap that is 0.05 eV wider."]}, "run_times": {"this_property": ["Our DFT code, r²SCAN+rVV10 single point with Bader charges (46 atoms, 120 k-points, spin-polarised): 2.2 min on 16 vCPUs (AMD EPYC)."]}}